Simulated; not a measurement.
{"formula": "C24H26Co", "space_group": "P-1", "property": "Bader charges", "method": {"name": "r²SCAN+rVV10, with Bader's analysis of the density", "program": "our DFT code", "known_error": "In our tests on over 100 crystals, our DFT code's and VASP's mean charges of an element differed by 0.01 e in the median, and by about 0.3 e at most, in perchlorates, where our DFT code's match a calculation with all the electrons."}, "notes": ["Sites are numbered by element in the order of the structure's list, and are given only where an element's atoms differ by 0.05 e or more.", "A Bader charge is not an oxidation state: in a salt it's usually smaller, and in an alloy it also counts how the atoms share the space.", "Our own script averages the atoms' charges, and gives any maximum of the density on a bond between two like atoms of a non-metal or metalloid to those atoms.", "The remaining notes are on the crystal's structure and ground state.", "Without a U, the gap in r²SCAN+rVV10 of a compound with moments on an open d shell can be several times too narrow.", "r²SCAN+rVV10 can choose the wrong magnetic order, or give one to a crystal that really has none."], "caution": "The crystal's structure or ground state is in some doubt; see the notes after the results.", "values": {"mean_charges_e": {"Co": 0.77, "C": -0.06, "H": 0.03}, "charges_of_unlike_sites_e": {"C1": 0.0, "C2": -0.1, "C3": -0.17, "C4": -0.11, "C5": -0.05, "C6": -0.01, "C7": 0.01, "C8": -0.08, "C9": -0.18, "C10": -0.05, "C11": -0.01, "C12": 0.01, "H1": 0.06, "H2": 0.02, "H3": 0.02, "H4": 0.03, "H5": 0.04, "H6": 0.02, "H7": 0.04, "H8": 0.05, "H9": 0.01, "H10": 0.01, "H11": 0.02, "H12": 0.01, "H13": 0.02}, "mean_basin_volumes_Å3": {"Co": 11.0, "C": 10.1, "H": 7.3}}, "structure": {"cell": {"a": 7.341, "b": 7.69, "c": 8.722, "alpha": 82.96, "beta": 69.84, "gamma": 85.72}, "sites": [["Co", "1a", 0, 0, 0], ["C", "2i", 0.0346, 0.7436, 0.3194], ["C", "2i", 0.0426, 0.281, 0.932], ["C", "2i", 0.0431, 0.7729, 0.8941], ["C", "2i", 0.0813, 0.7746, 0.1477], ["C", "2i", 0.1345, 0.3442, 0.5939], ["C", "2i", 0.1645, 0.8038, 0.4005], ["C", "2i", 0.2176, 0.364, 0.8398], ["C", "2i", 0.2249, 0.8492, 0.865], ["C", "2i", 0.2399, 0.8647, 0.0216], ["C", "2i", 0.2577, 0.3956, 0.6719], ["C", "2i", 0.3501, 0.4134, 0.923], ["C", "2i", 0.3685, 0.9104, 0.7025], ["H", "2i", 0.0138, 0.2538, 0.1992], ["H", "2i", 0.118, 0.7561, 0.5305], ["H", "2i", 0.1658, 0.9474, 0.3895], ["H", "2i", 0.172, 0.3754, 0.462], ["H", "2i", 0.2758, 0.5001, 0.0178], ["H", "2i", 0.3152, 0.7575, 0.3443], ["H", "2i", 0.2968, 0.975, 0.619], ["H", "2i", 0.3582, 0.9231, 0.0415], ["H", "2i", 0.3882, 0.4642, 0.5986], ["H", "2i", 0.4022, 0.2975, 0.9844], ["H", "2i", 0.4649, 0.0041, 0.7161], ["H", "2i", 0.4767, 0.48, 0.8359], ["H", "2i", 0.4582, 0.8005, 0.6437]], "relaxed_in": "r²SCAN+rVV10", "starting_structure": "a measured one from the Crystallography Open Database"}, "ground_state": {"method": "r²SCAN+rVV10", "program": "our DFT code", "energy_above_hull_meV_per_atom": 123, "magnetic_order": "ferromagnetic", "kind_of_order_is_decided_in_this_method": false}, "notes_on_the_results": {"notes": ["The basins leave out 3% of the cell, where the density is under 0.001 electrons per bohr³.", "The remaining notes are on the crystal's structure and ground state.", "Its volume ends 5% smaller than in the measured structure from which it began. The calculation leaves out thermal and zero-point expansion.", "The magnetic order is undecided, since the lowest states are too close to rank with confidence. The spins lie 7.3 Å or more apart and hardly couple, so they would be paramagnetic at all but the lowest temperatures.", "The gap depends on the order: in r²SCAN+rVV10 and on the same k-points, another state, with opposed spins and no net moment, has a gap that is 0.08 eV wider."]}, "run_times": {"this_property": ["Our DFT code, r²SCAN+rVV10 single point with Bader charges (51 atoms, 96 k-points, spin-polarised): 95 s on 16 vCPUs (AMD EPYC)."]}}